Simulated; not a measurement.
{"formula": "Ag6Ga5", "space_group": "C2/m", "property": "optical response and colour of a metal", "method": {"name": "r²SCAN", "program": "dft", "known_error": "In our tests on 21 metals, its reflectance near 633 nm missed the measured one by 4 percentage points in the median, but by 19 to 28 in copper, TiN and AuAl₂, and in an earlier test by 38 in VN."}, "notes": ["The spectrum is that of independent particles, without local fields or spin–orbit coupling. The free electrons' damping isn't calculated, but taken as 0.1 eV. The transitions between bands are smeared by 0.1 eV, and their lifetimes, which would smooth peaks and dips, are left out.", "A reflectance is a flat surface's at normal incidence, and the colour is that of its mirror reflection in daylight. They and ε are means over polarisations. The film is free-standing and has that mean ε, and the sunlight is AM1.5G. The sphere is far smaller than the wavelength, and a value for a range is a mean over photon energy.", "r²SCAN puts the filled d bands of Ag too high, so any transitions from them begin too low, in a true metal by some tenths of an eV.", "The lowest plasmon is taken as the first energy at which ε₁ rises through zero with an ε₂ under 2, or under 5 if that zero is sharp. The strongest peak of energy loss can lie far higher. Over 8 eV ε₁ often grazes zero, so the plasmon can be many eV wide, and another zero could have counted. Its energy hasn't been tested against measurement."], "structure": {"cell": {"a": 7.318, "b": 10.305, "c": 5.367, "beta": 107.22}, "sites": [["Ag", "4i", 0.3268, 0, 0.795], ["Ag", "8j", 0.1813, 0.3626, 0.6879], ["Ga", "2a", 0, 0, 0], ["Ga", "4g", 0, 0.2591, 0], ["Ga", "4h", 0, 0.1304, 0.5]], "relaxed_in": "r²SCAN", "starting_structure": "a calculated one from the Alexandria database"}, "values": {"unscreened_plasma_energy_of_free_electrons_eV": 6.42, "least_unscreened_plasma_energy_over_polarisations_eV": 4.95, "polarisation_of_plasmon_and_onset": "in the direction in which the crystal conducts best", "lowest_plasmon_eV": 11.06, "interband_onset_eV": null, "reflectance_percent": {"450 nm": 79, "550 nm": 81, "633 nm": 81, "650 nm": 81}, "permittivity_at_633_nm": {"ε1": -26, "ε2": 19}, "interband_ε2": {"0.5 eV": 134, "0.75 eV": 94, "1 eV": 70, "1.25 eV": 46, "1.5 eV": 30, "2 eV": 18, "3 eV": 6.9, "5 eV": 3.4}, "plasmonic_quality_−ε1/ε2_at_633_nm": 1.4, "colour_CIELAB": {"L*": 92, "a*": 0, "b*": 1, "C*": 1}, "sunlight_absorbed_by_an_opaque_piece_percent": 19, "daylight_through_a_10_nm_film_percent": 19, "width_of_hyperbolic_range_eV": 0.0, "absorption_of_a_small_sphere_in_water_um2_per_um3": {"400 to 700 nm": 8.8, "700 to 1350 nm": 2.0}, "mean_interband_ε2_from_800_to_2500_nm": 70}, "ground_state": {"method": "r²SCAN", "program": "dft", "energy_above_hull_meV_per_atom": 96, "magnetic_order": "none"}, "notes_on_the_results": {"notes": ["The free electrons' plasma energy is 6.42 eV (7.1 at 14° from c, 7.0 along b and 4.9 at 32° from a). The plasmon is given for light polarised in the direction in which the crystal conducts best. With the transitions between bands, the lowest plasmon lies at 11.06 eV, where that polarisation's ε₁ rises through zero and ε₂, with the free electrons' part, is 1.1.", "For light polarised in the direction in which the crystal conducts best, the ε₂ of the transitions between bands is already over 1 at 0.3 eV, the lowest energy that is looked at, so no onset is given. A clear window, in which it stays under 1 just above the plasmon, is looked for only where the plasmon lies under 5 eV.", "At 633 nm, by axis, ε is −35 + 18i along b, −32 + 14i at 3° from c and −12 + 27i nearly perpendicular to the bc plane. Depending on the polarisation, the reflectance runs from 68 to 87%, a contrast of 19 points.", "The absorption of a small sphere of it in water has no strong, clear peak between 0.5 and 5 eV, but rises to 158 μm² per μm³ by 5 eV. The sphere's plasmon needs ε₁ near −3.5 and a small ε₂."]}, "run_times": {"this_property": ["r²SCAN single point with independent-particle optics (11 atoms, 324 k-points, 149 bands, k·p interpolation between the k-points): 1.8 min on 16 vCPUs (Intel Xeon)."]}}